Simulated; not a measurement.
{"formula": "LiZn(SO4)F", "space_group": "Pnma", "property": "lattice thermal conductivity", "of": {"temperature_K": 300}, "method": {"name": "the phonons' Boltzmann equation with three-phonon, four-phonon and isotope scattering, and wave-like tunnelling between branches, on forces from r²SCAN", "program": "The DFT code, phono3py 4.13 and FourPhonon 1.3, with our own scripts for the force constants", "known_error": "In our tests near 300 K, some in PBEsol, crystals that were too anharmonic for this method or had imaginary modes came out at 0.3 to 4 times the measured value."}, "notes": ["The crystal is taken as perfectly ordered, and any mixing of its elements on one kind of site, as in a solid solution, would usually lower the conductivity, and greatly if their masses differ widely.", "An element's sites are numbered in the order in which the structure lists them.", "Wavevectors q are in the reciprocal axes of the conventional cell.", "The remaining notes are on the crystal's structure and ground state.", "The gap in r²SCAN is typically 20 to 30% too narrow, by our tests."], "caution": "Some of these results are doubtful; see the notes after them.", "values": {"conductivity_W_per_m_K": null}, "structure": {"cell": {"a": 7.374, "b": 6.298, "c": 7.459}, "sites": [["Li", "4a", 0, 0, 0], ["Zn", "4c", 0.1378, 0.25, 0.2926], ["S", "4c", 0.3663, 0.25, 0.8556], ["O", "4c", 0.0326, 0.25, 0.5367], ["O", "4c", 0.2029, 0.25, 0.9696], ["O", "8d", 0.1348, 0.5618, 0.2355], ["F", "4c", 0.3984, 0.25, 0.3612]], "relaxed_in": "r²SCAN", "starting_structure": "a calculated one from the Materials Project"}, "ground_state": {"method": "r²SCAN", "program": "dft", "energy_above_hull_meV_per_atom": 0, "magnetic_order": "none"}, "notes_on_the_results": {"notes": ["The conductivity isn't settled, since the calculation gives its phonons a mean width of 9.9% of their frequencies, which is too wide for the method, whose limit is 8%. That width may be the method's error, since the crystal has stiff bonds, with phonons up to 1242 cm⁻¹, and where such bonds swing, as in a molecular ion, this method can overstate four-phonon scattering. Without four-phonon scattering, whose calculated rates are unsure once they are so high, the mean width would be 5.7%. The fitted force constants give no imaginary phonon.", "The solution itself came to 1.31 W/(m K), as a mean over directions. That and the figures below may be far off, and count as no values. In our tests, crystals that were too anharmonic mostly came out at 0.4 to 0.9 times their measured conductivities, but CuI at 4 times. The force constants were fitted to the forces in 46 randomly displaced supercells, with Born charges found by perturbation theory with r²SCAN.", "By direction, the solution came to 1.09 W/(m K) along a, 1.73 along b and 1.10 along c.", "The heat capacity is 2.68 MJ/(m³ K). In displacements as large as classical thermal motion's, the cubic forces are 15% of the harmonic ones. The strongest bonds set that figure, which says little of a loosely held atom. Over all the modes, most of which carry little heat, the phonons' widths are on average 9.9% of their frequencies, and would be 5.7% without four-phonon scattering. Four-phonon collisions make 27% of the scattering of those that carry the heat.", "Half of the heat is carried by phonons below 52 cm⁻¹, and nine tenths below 319, in a spectrum that reaches 1242 and whose widest gap runs from 658 to 1012. Half is carried by free paths of over 5.9 nm, in modes that hold 0.73% of the heat capacity. Half is carried by phonons that are faster than 2.6 km/s, and half by those that live longer than 2.0 ps. These medians follow whichever modes still carry the heat, so more scattering can raise them.", "By frequency, in steps of 50 cm⁻¹ from zero, the shares of the heat are 45, 25, 12, 5, 1, 1, 5 and 2%, with 5% above 400. By branch, counted from the lowest at each wavevector, the first 6 carry 21, 27, 11, 5, 3 and 2%, and the other 90 together 32%.", "These are the 8 modes with the largest shares of the heat on this mesh of 175 wavevectors, each with its number of equivalent wavevectors, its frequency, speed and lifetime, and their joint share: branch 2 at q = (0, 1/7, 0), ×2, 28 cm⁻¹, 3.7 km/s, 15 ps, 5.7%; branch 2 at q = (0, 0, 1/5), ×2, 31 cm⁻¹, 3.4 km/s, 11 ps, 4.7%; branch 2 at q = (1/5, 1/7, 0), ×4, 44 cm⁻¹, 3.6 km/s, 6.2 ps, 4.5%; branch 2 at q = (1/5, 0, 0), ×2, 27 cm⁻¹, 2.9 km/s, 11 ps, 3.3%; branch 1 at q = (0, 1/7, 0), ×2, 23 cm⁻¹, 2.9 km/s, 14 ps, 3.3%; branch 1 at q = (0, 0, 1/5), ×2, 28 cm⁻¹, 3.0 km/s, 9.2 ps, 3.0%; branch 2 at q = (1/5, 0, 1/5), ×4, 40 cm⁻¹, 3.0 km/s, 5.5 ps, 3.0%; branch 1 at q = (1/5, 1/7, 0), ×4, 36 cm⁻¹, 2.7 km/s, 6.0 ps, 2.6%. The modes nearest Γ also stand for the longer waves that the mesh misses, so their shares, and those of the lowest frequencies, depend on the mesh. The four-phonon rates are sampled at random, so the lifetime and share of a mode that is scattered mostly that way can be far off.", "It would be 30% higher without four-phonon scattering, 1% higher with one isotope of each element, and the same by relaxation times, which treat every collision as resisting the flow. Tunnelling between modes gives 43% of it, or 0.56 W/(m K), which is left out of the shares of the heat above. Our own correction for the longest sound waves, which phono3py's mesh samples poorly, gives 10% of the conductivity. In grains of 100 nm, whose walls scatter every phonon, it is 1.22 W/(m K), or 93% as much. That includes 0.56 W/(m K) of tunnelling, which was calculated again with the walls' scattering added to the modes' widths. Of the heat in those grains, tunnelling aside, half is carried below 62 cm⁻¹ and nine tenths below 333, and the lowest three branches carry 54%. With tunnelling, the conductivity within such a grain is 1.03 W/(m K) along a, 1.61 along b and 1.01 along c. Tunnelling isn't calculated again for the mean values without four-phonon scattering and with one isotope of each element, but is held at 0.56 W/(m K).", "By the fitted force constants, the lowest optical mode at Γ is 56 cm⁻¹, moving the atoms mostly along c, with 60% of its kinetic energy on Zn, 23% on O (11% on O3 and 11% on O1) and 10% on S; and the lowest mode of the waves that double the cell, at q = (1/2, 0, 0), is 42 cm⁻¹, moving the atoms mostly along c, with 51% of its kinetic energy on Zn, 29% on O (15% on O3 and 10% on O1) and 14% on S. A mode can be low because its atoms are heavy, so these shares needn't show which atom is held most loosely.", "At 300 K its phonons are strongly damped. Heat then also shifts their frequencies, which is left out, and can change the value by a third or more. The widths and the four-phonon share may be too high, and the conductivity too low, since the crystal has stiff bonds, with phonons up to 1242 cm⁻¹, and where such bonds swing, as in a molecular ion, this method can overstate four-phonon scattering.", "A separate calculation of its harmonic spectrum, by frozen waves, found no imaginary mode at its own wavevectors."]}, "run_times": {"this_property": ["Drawing of randomly displaced supercells: 2 s on 4 vCPUs (AMD EPYC).", "r²SCAN single point, 50 runs: from 7 s (160 atoms, 2 k-points) to 39 s (160 atoms, 2×2×2 k-mesh) on 16 vCPUs, summing to 12 min.", "r²SCAN DFPT permittivity and Born charges with their ground state (32 atoms, 36 k-points, further k-points of its own for the field's response): 15 s on 16 vCPUs (AMD EPYC).", "phono3py and FourPhonon, phonon Boltzmann transport with three-phonon scattering and randomly sampled four-phonon processes, after a fit of force constants to given forces (32 atoms, 175 three-phonon q-points): 7.4 min on 16 vCPUs (AMD EPYC).", "Together these used 5.3 vCPU-hours."]}}